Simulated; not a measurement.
{"formula": "MgIn5Ga2", "space_group": "I4/mmm", "property": "optical response and colour of a metal", "method": {"name": "r²SCAN", "program": "dft", "known_error": "In our tests on 21 metals, its reflectance near 633 nm missed the measured one by 4 percentage points in the median, but by 19 to 28 in copper, TiN and AuAl₂, and in an earlier test by 38 in VN."}, "notes": ["The spectrum is that of independent particles, without local fields or spin–orbit coupling. The free electrons' damping isn't calculated, but taken as 0.1 eV. The transitions between bands are smeared by 0.1 eV, and their lifetimes, which would smooth peaks and dips, are left out.", "A reflectance is a flat surface's at normal incidence, and the colour is that of its mirror reflection in daylight. They and ε are means over polarisations. The film is free-standing and has that mean ε, and the sunlight is AM1.5G. The sphere is far smaller than the wavelength, and a value for a range is a mean over photon energy.", "The lowest plasmon is taken as the first energy at which ε₁ rises through zero with an ε₂ under 2, or under 5 if that zero is sharp. The strongest peak of energy loss can lie far higher. Over 8 eV ε₁ often grazes zero, so the plasmon can be many eV wide, and another zero could have counted. Its energy hasn't been tested against measurement."], "caution": "The crystal's structure or ground state is in some doubt; see the notes after the results.", "structure": {"cell": {"a": 7.872, "c": 6.149}, "sites": [["Mg", "2a", 0, 0, 0], ["In", "2b", 0, 0, 0.5], ["In", "8f", 0.25, 0.25, 0.25], ["Ga", "4c", 0, 0.5, 0]], "relaxed_in": "r²SCAN", "starting_structure": "a calculated one from the Alexandria database"}, "values": {"unscreened_plasma_energy_of_free_electrons_eV": 8.93, "least_unscreened_plasma_energy_over_polarisations_eV": 8.62, "polarisation_of_plasmon_and_onset": "none, as they are those of the mean ε", "lowest_plasmon_eV": 11.62, "interband_onset_eV": null, "reflectance_percent": {"450 nm": 90, "550 nm": 89, "633 nm": 88, "650 nm": 87}, "permittivity_at_633_nm": {"ε1": -40, "ε2": 19}, "interband_ε2": {"0.5 eV": 191, "0.75 eV": 91, "1 eV": 50, "1.25 eV": 34, "1.5 eV": 22, "2 eV": 17, "3 eV": 4.2, "5 eV": 1.2}, "plasmonic_quality_−ε1/ε2_at_633_nm": 2.1, "colour_CIELAB": {"L*": 96, "a*": -1, "b*": -1, "C*": 1}, "sunlight_absorbed_by_an_opaque_piece_percent": 10, "daylight_through_a_10_nm_film_percent": 14, "width_of_hyperbolic_range_eV": 0.0, "absorption_of_a_small_sphere_in_water_um2_per_um3": {"400 to 700 nm": 3.7, "700 to 1350 nm": 0.93}, "mean_interband_ε2_from_800_to_2500_nm": 67}, "ground_state": {"method": "r²SCAN", "program": "dft", "energy_above_hull_meV_per_atom": 114, "magnetic_order": "none"}, "notes_on_the_results": {"notes": ["The free electrons' plasma energy is 8.93 eV (8.6 across c and 9.5 along c). With the transitions between bands, the lowest plasmon lies at 11.62 eV, where the mean ε₁ rises through zero and ε₂, with the free electrons' part, is 0.10.", "The mean ε₂ of the transitions between bands is already over 1 at 0.3 eV, the lowest energy that is looked at, so no onset is given. A clear window, in which it stays under 1 just above the plasmon, is looked for only where the plasmon lies under 5 eV.", "At 633 nm, depending on the polarisation, it reflects 85% across c and 94% along c, a contrast of 9 points.", "The absorption of a small sphere of it in water has no strong, clear peak between 0.5 and 5 eV, but rises to 89 μm² per μm³ by 5 eV. The sphere's plasmon needs ε₁ near −3.5 and a small ε₂.", "The remaining notes are on the crystal's structure and ground state.", "The crystal's relaxation moved far from the starting structure."]}, "run_times": {"this_property": ["r²SCAN single point with independent-particle optics (8 atoms, 7×7×7 k-mesh, 108 bands, k·p interpolation between the k-points): 84 s on 4 vCPUs (AMD EPYC)."]}}